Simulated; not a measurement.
{"what": "The passage of one Ir atom through monolayer 1H-MoSe₂ with two Se vacancies, one in each face and as close as they can be.", "series": ["Metals through monolayer 1H-MoSe₂ with two Se vacancies, one in each face and as close as they can be (the metal changes)", "Ir through openings in monolayer 1H-MoSe₂ (the opening changes)", "Ir through sheets with two chalcogen vacancies, one in each face and as close as they can be (the sheet changes)"], "method": "Plane-wave PAW DFT in our DFT code, with a smooth cutoff about 570 eV, Gaussian smearing of 0.01 eV, a dipole correction and a search for lower electronic states at each minimum and top. Structures, and every value that names no other method, are from r²SCAN+rVV10 on Γ alone, at its own lattice constant. The values of HSE06+rVV10, rev-vdW-DF2, RPBE are single points at those structures, and not their own minima or saddles. HSE06's rVV10 has our DFT code's own fitted damping. RPBE has no dispersion. Each value under energies includes the change that r²SCAN+rVV10 gave on a Γ-centred 3×3 k-mesh. The periodic cell is neutral, with one guest, and the sheet free-standing, with no substrate, metal film or field. Energies are static, with no zero-point or thermal terms, and with collinear spin and no spin–orbit coupling.", "search": "The learned potential PET-MAD-S 1.6 proposed the structures: it dropped the atom on up to ten spots of each face (or of one, where they're alike) and put it at 16 random places in the sheet, all within 2.5 Å of the defect's middle, and relaxed 9 ways through, of which 1 had its minima relaxed in DFT. The minima and tops given here were then relaxed in r²SCAN+rVV10, with every atom free and the cell fixed, the tops by a climbing elastic band. The atom was also dropped into the widest channel, and straight over the potential's best landing, in r²SCAN+rVV10 itself. The path is the lowest over all those hops, which may be joined through copies by symmetry. Hops that looked far lower than the highest weren't climbed. No path was tried on which the atom stays behind in place of one of the sheet's, so a lower route may exist. The landings and the path were chosen on the coarser k-mesh. In choosing the deepest minimum, one more within 0.15 eV of the lowest was also compared on the finer one.", "lab_check": "The barriers are unchecked, as we found no measured one for a metal's passage through a known opening. Against related measurements, mostly on supported sheets or bulk crystals, r²SCAN+rVV10 missed two of our marks. Taking a top under the free atom's energy plus 0.3 eV as passable, it gave 4 of 5 reported outcomes (3 of them inferred with DFT's help), but not the only one that was blocked, Au at bilayer silica. For K on graphene it gave a binding 46% (0.46 eV) stronger, and a height just over 7% lower, than those on graphite, against marks of 25% and 7%. It met our marks on 6 bond lengths in graphene's holes (1.2% off on average; 4 are EXAFS fits of N-doped carbon powders) and on adatoms' sites and magnetism (5 of 6 right, but not Co's site).", "known_errors": "The search can miss a lower path or minimum. A second one, with other random starts and twice the effort, moved 5 of 58 random cases' barriers by over 0.1 eV: one down by 0.4 eV (53%), and four up by 8 to 14%. Another learned potential led DFT to a barrier over 0.1 eV lower in 2 of 27 (by 4 to 5%), and to such a deeper minimum in 1 of 28 (by 7% of its binding). Cells about twice as large moved 10 barriers by 0.05 eV on average (1.5% of their mean, but 45% of the smallest), and their binding energies by up to 7%, though the cases that depend most on the k-mesh weren't among them. In 4 cases VASP, on the same structures, differed by up to 0.02 eV in the barrier (at most 8%) and up to 0.13 eV in the binding energy (29% of that one).", "definitions": "A minimum counts if the guest has pulled none of the sheet's atoms from its place and lies within 3.3 Å of the defect's axis, or else only where no other was found. A landing is the lowest such one that an atom dropped from that side relaxed into, which can lie within the sheet, or at which the proposed paths stopped at over 2.2 Å from the middle on that side, if the way from there has the same top. A barrier is the path's top over that landing, so it leaves out the energy to get away again afterwards. The binding energy is the free atom's and the empty sheet's, less that of the deepest minimum that counts, which needn't lie on the path. A height is over the sheet's middle plane, as that lies about the atom. The solid metal is fcc Ir.", "empty_sheet": {"cell": "Mo27Se52", "unstrained_lattice_constant_A": 3.304, "faces_are_alike": true, "widest_straight_channel_radius_to_the_nuclei_A": 1.78, "cell_moment_muB": {"r²SCAN+rVV10": 0.0, "HSE06+rVV10": 0.0, "rev-vdW-DF2": 0.0, "RPBE": 0.0}, "highest_filled_and_lowest_empty_level_from_the_upper_vacuum_eV": {"r²SCAN+rVV10": [-5.6, -4.43], "HSE06+rVV10": [-5.84, -4.25]}, "about": "This is the lowest form that was found from starts near the plain cut. One whose atoms have hopped to other sites could be lower.", "largest_move_as_the_opening_relaxed_A": 0.28}, "free_atom_moment_muB": {"r²SCAN+rVV10": 3.0, "HSE06+rVV10": 3.0, "rev-vdW-DF2": 3.0, "RPBE": 3.0}, "outcome": "In r²SCAN+rVV10 the opening holds the atom 2.6 eV more tightly than the perfect sheet does, so getting away costs more than passing.", "energies": {"barrier_from_above_eV": {"r²SCAN+rVV10": 0.45, "HSE06+rVV10": 0.4, "rev-vdW-DF2": 0.5, "RPBE": 0.74}, "binding_energy_eV": {"r²SCAN+rVV10": 5.47, "HSE06+rVV10": 5.39, "rev-vdW-DF2": 5.71, "RPBE": 4.52}, "top_over_the_free_atom_eV": {"r²SCAN+rVV10": -5.02, "HSE06+rVV10": -5.0, "rev-vdW-DF2": -5.21, "RPBE": -3.78}, "deepest_minimum_over_the_solid_metal_eV": {"r²SCAN+rVV10": 2.11}, "top_over_the_solid_metal_eV": {"r²SCAN+rVV10": 2.56}, "deepest_minimum_over_an_adatom_on_the_perfect_sheet_eV": {"r²SCAN+rVV10": -2.57, "HSE06+rVV10": -2.59, "rev-vdW-DF2": -2.55, "RPBE": -2.32}, "top_over_an_adatom_on_the_perfect_sheet_eV": {"r²SCAN+rVV10": -2.12, "HSE06+rVV10": -2.19, "rev-vdW-DF2": -2.05, "RPBE": -1.59}}, "agreement": {"barrier_from_above": "The 4 functionals span 0.34 eV (76% of r²SCAN+rVV10's value), and agree on the sign.", "binding_energy": "The 4 functionals span 1.19 eV (22% of r²SCAN+rVV10's value), and agree on the sign.", "top_over_the_free_atom": "The 4 functionals span 1.43 eV (28% of r²SCAN+rVV10's value), and agree on the sign."}, "rates": {"about": "log₁₀ of the passages a second of an atom at the upper landing, by Arrhenius's law with an assumed, and not calculated, attempt frequency of 10¹³ per second. It leaves out getting away on the far side, and the atom's leaving by easier ways.", "at_100_C": {"r²SCAN+rVV10": 6.9, "HSE06+rVV10": 7.6, "rev-vdW-DF2": 6.2, "RPBE": 3.0, "spread_in_decades": 4.6}, "at_400_C": {"r²SCAN+rVV10": 9.6, "HSE06+rVV10": 10.0, "rev-vdW-DF2": 9.3, "RPBE": 7.5, "spread_in_decades": 2.5}}, "landing_from_above": {"height_A": 1.7, "nearest_neighbours_A": {"Mo": [2.5, 2.5, 2.5]}, "guest_hirshfeld_moment_muB": 0.73, "guest_bader_charge_e": -0.53, "largest_move_of_a_sheet_atom_A": 0.23, "cell_moment_muB": {"r²SCAN+rVV10": 1.0, "HSE06+rVV10": 1.0, "rev-vdW-DF2": 1.0, "RPBE": 1.0}, "highest_filled_and_lowest_empty_level_from_the_upper_vacuum_eV": {"r²SCAN+rVV10": [-5.13, -4.37], "HSE06+rVV10": [-5.45, -4.19]}}, "top_of_the_path": {"height_A": 0.15, "nearest_neighbours_A": {"Mo": [2.29, 2.31, 2.31]}, "guest_hirshfeld_moment_muB": 0.1, "guest_bader_charge_e": -0.73, "sheet_bonds_opened": ["Mo–Mo from 2.82 to 4.03 Å", "Mo–Mo from 2.82 to 3.90 Å", "Mo–Mo from 2.82 to 4.02 Å"], "largest_move_of_a_sheet_atom_A": 0.73, "cell_moment_muB": {"r²SCAN+rVV10": 1.0, "HSE06+rVV10": 1.0, "rev-vdW-DF2": 1.0, "RPBE": 1.0}, "highest_filled_and_lowest_empty_level_from_the_upper_vacuum_eV": {"r²SCAN+rVV10": [-5.26, -5.06], "HSE06+rVV10": [-5.49, -5.01]}, "energy_of_bending_the_sheet_alone_eV": 3.29}, "path": {"about": "From above to below, in r²SCAN+rVV10, without the finer mesh. Energies count from the landing from above, and the images' include the smearing's entropy.", "steps": [{"minimum_eV": 0.0, "height_A": 1.7, "nearest_neighbours_A": {"Mo": [2.5, 2.5, 2.5]}}, {"hop": "climbed", "top_eV": 0.24, "images_height_A": [1.7, 1.43, 1.1, 0.76, 0.75], "images_eV": [0.0, 0.11, 0.24, 0.03, 0.02], "images_cell_moment_muB": [1.0, 1.0, 1.0, 1.0, 1.0]}, {"minimum_eV": 0.02, "height_A": 0.75, "nearest_neighbours_A": {"Mo": [2.34, 2.34, 2.35]}}, {"hop": "climbed", "top_eV": 0.46, "images_height_A": [0.75, 0.71, 0.15, -0.14, -0.58, -0.75], "images_eV": [0.02, 0.06, 0.46, 0.46, 0.11, 0.02], "images_cell_moment_muB": [1.0, 1.0, 1.0, 1.0, 1.0, 1.0]}, {"minimum_eV": 0.02, "height_A": -0.75, "nearest_neighbours_A": {"Mo": [2.34, 2.34, 2.35]}}, {"hop": "a copy of another by symmetry", "top_eV": 0.24, "images_height_A": [-0.75, -0.76, -1.1, -1.43, -1.7], "images_eV": [0.02, 0.03, 0.24, 0.11, 0.0], "images_cell_moment_muB": [1.0, 1.0, 1.0, 1.0, 1.0]}, {"minimum_eV": 0.0, "height_A": -1.7, "nearest_neighbours_A": {"Mo": [2.5, 2.5, 2.5]}}], "crosses_this_far_from_the_axis_A": 0.1}, "structures": {"about": "Cartesian positions in Å, from r²SCAN+rVV10, of the guest and of 24 of the sheet's atoms about its way.", "cell": [[14.866, 8.583, 0.0], [-14.866, 8.583, 0.0], [0.0, 0.0, 17.0]], "empty": ["Mo 3.24 -1.87 0.00", "Mo 1.41 0.81 0.00", "Se 3.15 0.02 1.65", "Se 3.15 0.02 -1.65", "Mo 4.89 0.96 0.00", "Mo -1.41 0.81 0.00", "Mo -3.28 3.76 0.00", "Se -1.59 2.72 1.65", "Se -1.59 2.72 -1.65", "Mo 0.00 3.74 0.00", "Se 1.59 2.72 1.65", "Se 1.59 2.72 -1.65", "Mo 3.28 3.76 0.00", "Mo -1.62 -4.72 0.00", "Mo -3.24 -1.87 0.00", "Se -1.56 -2.74 1.65", "Se -1.56 -2.74 -1.65", "Mo 1.62 -4.72 0.00", "Mo 0.00 -1.63 0.00", "Se 1.56 -2.74 1.65", "Se 1.56 -2.74 -1.65", "Mo -4.89 0.96 0.00", "Se -3.15 0.02 1.65", "Se -3.15 0.02 -1.65"], "landing_from_above": ["Ir 0.00 0.00 1.73", "Mo 3.27 -1.89 0.03", "Mo 1.60 0.92 0.06", "Se 3.26 0.01 1.69", "Se 3.21 0.00 -1.65", "Mo 4.93 0.95 0.00", "Mo -1.61 0.92 0.05", "Mo -3.28 3.80 0.00", "Se -1.64 2.81 1.69", "Se -1.61 2.78 -1.65", "Mo 0.00 3.77 0.03", "Se 1.64 2.81 1.69", "Se 1.61 2.78 -1.65", "Mo 3.28 3.79 0.00", "Mo -1.65 -4.74 -0.01", "Mo -3.27 -1.89 0.02", "Se -1.61 -2.83 1.68", "Se -1.60 -2.78 -1.65", "Mo 1.65 -4.74 -0.01", "Mo 0.00 -1.85 0.05", "Se 1.61 -2.83 1.68", "Se 1.60 -2.78 -1.65", "Mo -4.93 0.95 0.00", "Se -3.26 0.01 1.69", "Se -3.21 0.00 -1.65"], "top_of_the_path": ["Ir -0.05 0.03 0.15", "Mo 3.26 -1.88 0.00", "Mo 1.98 1.11 -0.02", "Se 3.37 0.00 1.70", "Se 3.37 -0.01 -1.74", "Mo 5.03 0.92 -0.01", "Mo -2.04 1.18 0.10", "Mo -3.31 3.91 0.02", "Se -1.70 2.95 1.77", "Se -1.69 2.89 -1.68", "Mo -0.01 3.73 0.01", "Se 1.67 2.87 1.71", "Se 1.66 2.89 -1.72", "Mo 3.29 3.86 -0.01", "Mo -1.70 -4.78 -0.01", "Mo -3.23 -1.86 0.01", "Se -1.65 -2.88 1.71", "Se -1.67 -2.88 -1.72", "Mo 1.72 -4.82 -0.01", "Mo 0.03 -2.27 -0.03", "Se 1.68 -2.92 1.70", "Se 1.69 -2.91 -1.74", "Mo -5.04 0.91 0.02", "Se -3.41 -0.01 1.77", "Se -3.35 0.02 -1.68"]}, "run_times": ["relaxation with r²SCAN+rVV10 in our DFT code (3 atoms): 7 s on 8 vCPUs (AMD EPYC).", "starting structures, relaxed by the learned potential PET-MAD-S 1.6 (79 atoms): 41 s on 4 vCPUs (AMD EPYC).", "r²SCAN+rVV10 relaxations in our DFT code, with searches for lower electronic states, 19 runs (79 to 80 atoms): 153 to 1,616 s each on 16 vCPUs (AMD EPYC, Intel Xeon).", "a search for resting places and paths, by the learned potential PET-MAD-S 1.6 (80 atoms): 1,035 s on 8 vCPUs (AMD EPYC).", "r²SCAN+rVV10 climbing elastic band in our DFT code, with a search for lower electronic states at its top, 3 runs (80 atoms): 7,039 to 9,758 s each on 16 vCPUs (AMD EPYC, Intel Xeon).", "single points in our DFT code, with searches for lower electronic states, by r²SCAN+rVV10, rev-vdW-DF2, RPBE, 5 runs (1 to 80 atoms): 139 to 2,663 s each on 16 vCPUs (AMD EPYC, Intel Xeon, Intel Xeon 6975P-C).", "HSE06+rVV10 single point in our DFT code, started from r²SCAN+rVV10's, with searches for lower electronic states, 4 runs (1 to 80 atoms): 32 to 178 s each on one H200.", "single points in our DFT code, with searches for lower electronic states, by r²SCAN+rVV10 (79 atoms): 678 s on 16 vCPUs (Intel Xeon).", "r²SCAN+rVV10 relaxation of the solid metal in our DFT code (1 atoms): 9 s on 8 vCPUs (AMD EPYC)."]}